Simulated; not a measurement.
{"formula": "Sc8Sn2Te", "space_group": "C2/m", "property": "orbital make-up of the electronic states", "method": {"name": "r²SCAN, with Löwdin's projections of the states", "program": "our DFT code", "known_error": "In our tests on 61 crystals, our DFT code and VASP agreed within 0.05 eV on a centre and 1 point on a share nine times in ten, but another choice of orbitals often changes a share by 10 to 60% of itself, and typically moves a centre by 0.1 eV, or by 0.3 for an early metal's d and 0.7 for a metal's p."}, "notes": ["Our DFT code projects the states on free atoms' orbitals, made orthogonal by Löwdin's method, and our own script averages over energy, so counts and shares are approximate.", "A shell's centre is the mean energy of the middle 80% of its filled states, over all its element's atoms, and its marks are the means around their 10% and 90% points. Its count includes its share of the bonds, so a formally empty shell has one too.", "Energies are from the Fermi level, and states are counted down to −17 eV. A shell may have gaps between its marks, so its centre is a mean and needn't be a level. Weight in a distant band can pull a mark far out, and the centre too.", "Densities of states are of both spins, and are converged to about 5%, except beside narrow peaks and in dips. Those at the Fermi level are averaged over about 0.1 eV, so beside a steep edge they take in its tail.", "The rest of the states lies in shells that aren't named, such as most elements' outer s, or in no orbital, as between the atoms. Most metals' empty p shells aren't projected on, so their neighbours' counts and shares take in part of that weight.", "The d shell of Sc is wide enough to take in part of the neighbours' states, so its weight in the filled states and at the Fermi level can be too high.", "These states are calculated without spin–orbit coupling, which would split Sn 5p and Te 5p."], "caution": "The crystal's structure or ground state is in some doubt; see the notes after the results.", "structure": {"cell": {"a": 17.298, "b": 4.818, "c": 6.254, "beta": 91.24}, "sites": [["Sc", "4i", 0.0922, 0, 0.4406], ["Sc", "4i", 0.1628, 0, 0.916], ["Sc", "4i", 0.2808, 0, 0.3505], ["Sc", "4i", 0.4654, 0, 0.261], ["Sn", "4i", 0.332, 0, 0.8098], ["Te", "2a", 0, 0, 0]], "relaxed_in": "r²SCAN", "starting_structure": "a calculated one from the Alexandria database"}, "values": {"filled_shells": {"Sc 3d": {"electrons_per_atom": 1.9, "centre_eV": -1.15, "lower_mark_eV": -4.1, "upper_mark_eV": -0.2}, "Sn 5s": {"electrons_per_atom": 1.5, "centre_eV": -7.84, "lower_mark_eV": -8.4, "upper_mark_eV": -5.3}, "Sn 5p": {"electrons_per_atom": 3.4, "centre_eV": -2.49, "lower_mark_eV": -4.3, "upper_mark_eV": -1.1}, "Te 5s": {"electrons_per_atom": 1.7, "centre_eV": -12.93, "lower_mark_eV": -13.0, "upper_mark_eV": -10.9}, "Te 5p": {"electrons_per_atom": 4.6, "centre_eV": -4.71, "lower_mark_eV": -5.4, "upper_mark_eV": -2.4}}, "states_at_the_fermi_level_per_eV_per_atom": 0.64, "mean_states_per_eV_per_atom_in_ranges_from_the_fermi_level": {"−1.5 to 0 eV": 0.84, "−0.3 to 0 eV": 1.07, "0 to 0.3 eV": 0.85, "0 to 1.5 eV": 1.21}, "shares_at_the_fermi_level_percent": {"Sc 3d": 86, "Sn 5p": 4, "Te 5p": 1, "the rest": 9}, "states_at_the_fermi_level_per_eV_per_atom_of_its_element": {"Sc 3d": 0.75, "Sn 5s": 0.01, "Sn 5p": 0.13, "Te 5s": 0.005, "Te 5p": 0.074}}, "ground_state": {"method": "r²SCAN", "program": "our DFT code", "energy_above_hull_meV_per_atom": 111, "magnetic_order": "antiferromagnetic", "kind_of_order_is_decided_in_this_method": false}, "notes_on_the_results": {"notes": ["Within 1.5 eV of the Fermi level the density of states, per eV and atom and averaged over about 0.1 eV, is highest (1.91) at +1.25 eV. Within 1.5 eV of the Fermi level it is lowest (0.44) at the lower end of that range.", "The remaining notes are on the crystal's structure and ground state.", "The magnetic order is undecided, since the lowest states are too close to rank with confidence. DFT often gives a metal weak moments that the real one lacks, so this one's may not be real."]}, "run_times": {"this_property": ["Our DFT code, r²SCAN single point with density of states (22 atoms, 144 k-points, 616-point k-mesh for the density of states, spin-polarised): 21 min on 16 vCPUs (Intel Xeon)."]}}